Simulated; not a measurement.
{"formula": "Pb5(PO4)3I", "space_group": "P6_3/m", "property": "electronic permittivity and Born charges", "method": {"name": "HSE06 perturbation theory, with the ions held, on the structure from r²SCAN", "program": "dft", "known_error": "In our tests of HSE06 on 19 crystals without moments, the electronic permittivity was typically 2% from the measured one, and at worst 35% too low."}, "notes": ["The indices and the reflectance, at normal incidence, hold well below the gap and above the vibrations, and the polarisability is by Clausius and Mossotti's relation. A single permittivity is a mean over directions, and the single index and the reflectance follow from the mean electronic permittivity. The principal indices are listed lowest first, and the birefringence is their spread.", "Tensors have x along a and y in the plane of a and b, and a Born tensor is that of the atom at its site's listed position, with a row for each direction of the field. An element's sites are numbered in the structure's order.", "The values leave out spin–orbit coupling.", "The remaining notes are on the crystal's structure and ground state.", "The gap in r²SCAN is typically 20 to 30% too narrow, by our tests.", "With spin–orbit coupling a gap in r²SCAN is usually too narrow, so it needn't be nearer the real one than the gap without."], "caution": "Some of these results are doubtful; see the notes after them.", "values": {"electronic_permittivity": 4.22, "refractive_index": 2.05, "principal_refractive_indices": [2.043, 2.043, 2.074], "birefringence": 0.031, "reflectance_below_the_gap": 0.119, "electronic_polarisability_Å3_per_formula_unit": 41.8, "electronic_permittivity_tensor": [[4.17, 0, 0], [0, 4.17, 0], [0, 0, 4.3]], "born_charges_e": [{"site": "Pb1", "mean": 3.5, "tensor": [[3.38, 0.04, 0], [-0.04, 3.38, 0], [0, 0, 3.74]]}, {"site": "Pb2", "mean": 3.5, "tensor": [[3.98, 0.51, 0], [0.29, 2.98, 0], [0, 0, 3.55]]}, {"site": "P", "mean": 3.78, "tensor": [[4.13, 0.19, 0], [0.02, 4.16, 0], [0, 0, 3.05]]}, {"site": "O1", "mean": -2.11, "tensor": [[-3.25, -0.53, 0], [-0.42, -1.58, 0], [0, 0, -1.51]]}, {"site": "O2", "mean": -2.52, "tensor": [[-3.58, -0.15, 0], [0.25, -2.36, 0], [0, 0, -1.63]]}, {"site": "O3", "mean": -2.2, "tensor": [[-1.9, 0.32, 0.38], [0.33, -2.06, -0.53], [0.09, -0.37, -2.64]]}, {"site": "I", "mean": -1.75, "tensor": [[-1.59, 0.13, 0], [-0.13, -1.59, 0], [0, 0, -2.06]]}]}, "structure": {"cell": {"a": 10.301, "c": 7.357}, "sites": [["Pb", "4f", "1/3", "2/3", 0.0069], ["Pb", "6h", 0.2766, 0.0157, 0.25], ["P", "6h", 0.4186, 0.3746, 0.25], ["O", "6h", 0.1236, 0.6345, 0.25], ["O", "6h", 0.5411, 0.1367, 0.25], ["O", "12i", 0.0967, 0.3692, 0.5801], ["I", "2b", 0, 0, 0]], "relaxed_in": "r²SCAN", "starting_structure": "a calculated one from the Materials Project"}, "ground_state": {"method": "r²SCAN", "program": "dft", "energy_above_hull_meV_per_atom": 19, "magnetic_order": "none"}, "notes_on_the_results": {"notes": ["The structure's stability wasn't tested in HSE06. In r²SCAN a vibration at Γ is imaginary, at 62i cm⁻¹.", "The remaining notes are on the crystal's structure and ground state.", "The ground state's band edges weren't searched for again with spin–orbit coupling, so its gap with that may be too wide."]}, "run_times": {"this_property": ["HSE06 single point (42 atoms, 12 k-points): 37 s on 16 vCPUs (Intel Xeon).", "HSE06 DFPT permittivity and Born charges with their ground state (42 atoms, 12 k-points, further k-points of its own for the field's response): 8.4 min on 32 vCPUs (Intel Xeon).", "Together these used 4.6 vCPU-hours."]}}